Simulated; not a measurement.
{"formula": "K2Y2TiS6", "space_group": "C2/m", "property": "band gap", "method": {"name": "HSE06, without phonons or spin–orbit coupling, but for the values that name the coupling", "program": "dft", "known_error": "In our tests on 150 semiconductors to which it gave 1 to 4 eV, HSE06 missed the measured gap by 0.3 eV on average, and was up to about 1 eV too narrow in ionic ones."}, "notes": ["Coordinates of k are in the reciprocal axes of the conventional cell."], "values": {"band_gap_eV": 2.22, "gap_type": "indirect", "valence_top_at": "Γ", "conduction_bottom_at": "zone-boundary point k = (0, 1, 0)", "least_direct_gap_eV": 2.44, "least_direct_gap_at": "Γ", "band_gap_with_spin_orbit_eV": 2.2}, "structure": {"cell": {"a": 6.684, "b": 11.444, "c": 7.729, "beta": 107.43}, "sites": [["K", "4g", 0, 0.1726, 0], ["Y", "4h", 0, 0.3334, 0.5], ["Ti", "2c", 0, 0, 0.5], ["S", "4i", 0.2362, 0, 0.3074], ["S", "8j", 0.2212, 0.1529, 0.6948]], "relaxed_in": "r²SCAN+rVV10", "starting_structure": "a calculated one from the Alexandria database"}, "ground_state": {"method": "r²SCAN+rVV10", "program": "dft", "energy_above_hull_meV_per_atom": 48, "band_gap_eV": 1.5, "magnetic_order": "none"}, "notes_on_the_results": {"notes": ["The gap with spin–orbit coupling is HSE06's, less the 0.02 eV that the coupling takes from the gap in r²SCAN on this structure."]}, "run_times": {"this_property": ["HSE06 single point with band energies (11 atoms, 36 k-points, bands at 4 k-points): 11 s on 16 vCPUs (AMD EPYC).", "r²SCAN single point, 2 runs (11 atoms): 13 s (32 k-points) and 20 s (180 k-points) on 4 vCPUs (Intel Xeon).", "r²SCAN single point with band energies (11 atoms, 32 k-points, bands at 83 k-points): 8 s on 16 vCPUs (Intel Xeon).", "r²SCAN single point with band energies (11 atoms, 32 k-points, bands at 28 k-points): 20 s on 4 vCPUs (Intel Xeon).", "r²SCAN+SOC single point with band energies (11 atoms, 32 k-points, with a search for the band edges over many further k-points): 17 s on 16 vCPUs (Intel Xeon).", "Together these used 13 vCPU-minutes.", "Of these, the runs added for a study of the band edges with spin–orbit coupling (methods run: r²SCAN, r²SCAN+SOC) used 10 vCPU-minutes.", "A calculation may also rest on runs that weren't added for it."]}}